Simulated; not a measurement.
{"formula": "Ca6ThTe8", "space_group": "Fm-3m", "property": "band gap", "method": {"name": "HSE06, without phonons or spin–orbit coupling, but for the values that name the coupling", "program": "dft", "known_error": "In our tests on 150 semiconductors to which it gave 1 to 4 eV, HSE06 missed the measured gap by 0.3 eV on average, and was up to about 1 eV too narrow in ionic ones."}, "notes": ["The change that spin–orbit coupling makes to the gap is from HSE06 made self-consistent with it.", "In our tests on 16 gaps under 4 eV, HSE06 with the coupling was 0.2 eV narrower than measured on average, and it can be 1 eV narrower in an ionic crystal."], "values": {"band_gap_eV": 2.12, "gap_type": "direct", "valence_top_at": "Γ", "conduction_bottom_at": "Γ", "least_direct_gap_eV": 2.12, "band_gap_with_spin_orbit_eV": 1.8, "least_direct_gap_with_spin_orbit_eV": 1.8}, "structure": {"cell": {"a": 12.689}, "sites": [["Ca", "24d", 0, 0.25, 0.25], ["Th", "4a", 0, 0, 0], ["Te", "8c", 0.25, 0.25, 0.25], ["Te", "24e", 0.2481, 0, 0]], "relaxed_in": "r²SCAN+rVV10", "starting_structure": "a calculated one from the Alexandria database"}, "ground_state": {"method": "r²SCAN+rVV10", "program": "dft", "energy_above_hull_meV_per_atom": 21, "band_gap_eV": 1.8, "band_gap_with_spin_orbit_eV": 1.51, "magnetic_order": "none"}, "run_times": {"this_property": ["HSE06 single point with band energies (15 atoms, 3×3×3 k-mesh, bands at 3 k-points): 81 s on 16 vCPUs (Intel Xeon).", "HSE06 single point (15 atoms, 2×2×2 k-mesh): 20 s on 16 vCPUs (Intel Xeon).", "HSE06+SOC single point (15 atoms, 2×2×2 k-mesh): 94 s on 16 vCPUs (Intel Xeon).", "Together these used 52 vCPU-minutes."]}}